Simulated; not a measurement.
{"formula": "Er3Au3Sb4", "space_group": "I-43d", "property": "lattice thermal conductivity", "of": {"temperature_K": 600}, "method": {"name": "the phonons' Boltzmann equation with three-phonon, four-phonon and isotope scattering, and wave-like tunnelling between branches, on forces from r²SCAN", "program": "Our DFT code, phono3py 4.13 and FourPhonon 1.3, with our own scripts for the force constants", "known_error": "In our test of r²SCAN near 300 K on 44 crystals that are bonded in three dimensions, it lay typically 13% above single crystals' measured values and 50% above polycrystals', and one in ten was off by a factor of 2."}, "notes": ["The crystal is taken as perfectly ordered, and any mixing of its elements on one kind of site, as in a solid solution, would usually lower the conductivity, and greatly if their masses differ widely.", "The conductivity is a mean over directions, for the perfect lattice as it is at 0 K, whether or not that survives to this temperature.", "The force constants were fitted to the forces in 50 randomly displaced supercells, with Born charges found by perturbation theory in our DFT code with r²SCAN.", "The strongest bonds set the cubic forces' share, which says little of a loosely held atom.", "The carriers' medians are weighted by the heat that each mode carries, and that of the free path needn't be the product of the other two. These medians follow whichever modes still carry the heat, so more scattering can raise them.", "Branches are counted from the lowest at each wavevector.", "The phonons' mesh has 343 wavevectors, and a listed mode's share of the heat is that of all its equivalent wavevectors together. The modes nearest Γ also stand for the longer waves that the mesh misses, so their shares, and those of the lowest frequencies, depend on the mesh.", "Tunnelling between branches is in the conductivity, and is left out of the shares of the heat and of the medians.", "The 4f levels of Er, which scatter phonons and hold heat in a real crystal, are left out.", "Wavevectors q are in the reciprocal axes of the conventional cell.", "Our tests of these vibrations against measurement had no crystal with a partly filled 4f shell in the core.", "The values leave out spin–orbit coupling.", "The remaining notes are on the crystal's structure and ground state.", "Er is calculated as trivalent, with its 4f electrons held in the core, so their moment and levels are left out. Its PAW file is pslibrary's, regenerated with an added f projector that was set by agreement with VASP.", "With spin–orbit coupling a gap in r²SCAN is usually too narrow, so it needn't be nearer the real one than the gap without.", "The ground state's values with spin–orbit coupling are our DFT code's without it, plus the changes that VASP finds in r²SCAN, since our DFT code can't add it with our PAW files that hold 4f electrons in the core."], "caution": "The crystal's structure or ground state is in some doubt; see the notes after the results.", "structure": {"cell": {"a": 9.832}, "sites": [["Er", "12a", 0.375, 0, 0.25], ["Au", "12b", 0.875, 0, 0.25], ["Sb", "16c", 0.0881, 0.0881, 0.0881]], "relaxed_in": "r²SCAN", "starting_structure": "a calculated one from the Materials Project"}, "values": {"conductivity_W_per_m_K": 0.63, "isotopically_pure_conductivity_W_per_m_K": 0.65, "conductivity_in_100_nm_grains_W_per_m_K": 0.51, "frequency_below_which_heat_is_carried_in_100_nm_grains_cm-1": {"50%": 28, "90%": 77}, "percent_of_heat_by_the_lowest_three_branches_in_100_nm_grains": 77, "lattice_thermal_diffusivity_mm2_per_s": 0.37, "isochoric_heat_capacity_MJ_per_m3_K": 1.73, "heat_carriers": {"median_free_path_nm": 19, "median_speed_km_per_s": 1.8, "median_lifetime_ps": 11, "percent_of_heat_capacity_that_carries_half_the_heat": 0.38}, "frequency_below_which_heat_is_carried_cm-1": {"50%": 25, "90%": 69}, "percent_of_heat_by_frequency_cm-1": {"0 to 20": 30, "20 to 40": 46, "40 to 60": 10, "60 to 80": 6, "80 to 100": 2, "100 to 120": 2, "over 120": 3}, "percent_of_heat_by_branch": {"1": 33, "2": 24, "3": 26, "4": 1, "5": 1, "6": 1, "7 to 60": 15}, "modes_that_carry_the_most_heat": [{"branch": 1, "at": "q = (1/7, 1/7, 0)", "equivalent_wavevectors": 12, "frequency_cm-1": 13, "speed_km_per_s": 1.8, "lifetime_ps": 51, "percent_of_heat": 18.4}, {"branch": 3, "at": "q = (1/7, 1/7, 0)", "equivalent_wavevectors": 12, "frequency_cm-1": 25, "speed_km_per_s": 3.4, "lifetime_ps": 12, "percent_of_heat": 14.8}, {"branch": 2, "at": "q = (1/7, 1/7, 0)", "equivalent_wavevectors": 12, "frequency_cm-1": 14, "speed_km_per_s": 2.0, "lifetime_ps": 21, "percent_of_heat": 8.6}, {"branch": 2, "at": "q = (2/7, 1/7, 1/7)", "equivalent_wavevectors": 24, "frequency_cm-1": 22, "speed_km_per_s": 1.7, "lifetime_ps": 12, "percent_of_heat": 5.3}, {"branch": 3, "at": "q = (2/7, 1/7, 1/7)", "equivalent_wavevectors": 24, "frequency_cm-1": 41, "speed_km_per_s": 2.6, "lifetime_ps": 4.8, "percent_of_heat": 5.2}, {"branch": 3, "at": "q = (2/7, 0, 0)", "equivalent_wavevectors": 6, "frequency_cm-1": 34, "speed_km_per_s": 3.2, "lifetime_ps": 10, "percent_of_heat": 4.9}, {"branch": 1, "at": "q = (2/7, 1/7, 1/7)", "equivalent_wavevectors": 24, "frequency_cm-1": 22, "speed_km_per_s": 1.6, "lifetime_ps": 9.5, "percent_of_heat": 3.9}, {"branch": 2, "at": "q = (3/7, 2/7, 1/7)", "equivalent_wavevectors": 48, "frequency_cm-1": 32, "speed_km_per_s": 1.3, "lifetime_ps": 5.3, "percent_of_heat": 2.5}], "heat_capacity_weighted_anharmonic_linewidth_percent_of_frequency": 3.8, "cubic_forces_at_classical_thermal_displacements_percent_of_harmonic": 28, "four_phonon_percent_of_heat_carrying_phonons_scattering": 11, "tunnelling_percent_of_conductivity": 20}, "ground_state": {"method": "r²SCAN", "program": "our DFT code", "energy_above_hull_meV_per_atom": 0, "magnetic_order_without_4f_moments": "none"}, "notes_on_the_results": {"notes": ["The conductivity would be 10% higher without four-phonon scattering, and unchanged in the relaxation-time approximation.", "Our own correction for the longest sound waves, which phono3py's mesh samples poorly, gives 17% of the conductivity.", "The grains' walls are taken to scatter every phonon. The conductivity in grains includes 0.13 W/(m K) of tunnelling, which was calculated again with the walls' scattering added to the modes' widths.", "Tunnelling isn't calculated again for the mean values without four-phonon scattering and with one isotope of each element, but is held at 0.13 W/(m K).", "By the fitted force constants, the lowest optical mode at Γ is 49 cm⁻¹, with 54% of its kinetic energy on Au, 35% on Er and 11% on Sb; and the lowest mode of the waves that double the cell, at N, is 38 cm⁻¹, moving the atoms mostly across the wavevector, with 46% of its kinetic energy on Au, 34% on Er and 19% on Sb. Under 40 cm⁻¹ the fit can be off by tens of cm⁻¹, and can hide a weak instability. A mode can be low because its atoms are heavy, so these shares needn't show which atom is held most loosely.", "A separate calculation of its harmonic spectrum, by frozen waves, found no imaginary mode at its own wavevectors.", "The remaining notes are on the crystal's structure and ground state.", "The ground state's band edges weren't searched for again with spin–orbit coupling, so its gap with that may be too wide.", "Without spin–orbit coupling, a narrow gap in r²SCAN of a compound of Sb, Te, Hg or Tl can be too wide as well as too narrow."]}, "run_times": {"this_property": ["Drawing of randomly displaced supercells: 2 s on 4 vCPUs (AMD EPYC).", "Our DFT code, r²SCAN single point, 54 runs: from 15 s (60 atoms, 4 k-points) to 2.1 min (100 atoms, 4 k-points) on 16 vCPUs, summing to 35 min.", "Our DFT code, r²SCAN DFPT permittivity and Born charges with their ground state (20 atoms, 4×4×4 k-mesh, 8×8×8 k-mesh for the field's response in a reduced basis): 5.6 min on 16 vCPUs (AMD EPYC).", "phono3py and FourPhonon, phonon Boltzmann transport with three-phonon scattering and randomly sampled four-phonon processes, after a fit of force constants to given forces (20 atoms, 343 three-phonon q-points): 63 s on 16 vCPUs (AMD EPYC).", "Together these used 11 vCPU-hours."]}}